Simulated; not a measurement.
{"formula": "NaYCdF6", "space_group": "P3", "property": "electric field gradients and quadrupole couplings", "method": {"name": "r²SCAN", "program": "dft", "known_error": "In our tests on 74 crystals, 83 quadrupole couplings of various elements lay typically 10% from the measured ones, and within 25% four times in five, though small ones can be far off."}, "notes": ["The gradients are for atoms at rest. Vzz is the tensor's principal value of largest size. A coupling is the size of eQVzz/h, for the isotope's tabulated quadrupole moment Q (Stone, IAEA, INDC(NDS)-0833, 2021). A site's number counts its element's sites in the structure's order.", "The remaining notes are on the crystal's structure and ground state.", "The gap of a halide in r²SCAN is typically 25 to 35% too narrow, by our tests."], "caution": "Some of these results are doubtful; see the notes after them.", "values": {"sites": {"Na": {"Vzz_1e21_V_per_m2": 1.51, "asymmetry": 0.0, "Vzz_axis": "along c", "isotope": "23Na", "quadrupole_coupling_size_MHz": 3.8, "highest_NQR_line_MHz": 1.9}, "Y": {"Vzz_1e21_V_per_m2": -1.85, "asymmetry": 0.0}, "Cd": {"Vzz_1e21_V_per_m2": -0.45, "asymmetry": 0.0}, "F1": {"Vzz_1e21_V_per_m2": -2.84, "asymmetry": 0.49}, "F2": {"Vzz_1e21_V_per_m2": -2.09, "asymmetry": 0.92}}}, "structure": {"cell": {"a": 5.941, "c": 3.527}, "sites": [["Na", "1a", 0, 0, 0], ["Y", "1b", "1/3", "2/3", 0.3118], ["Cd", "1c", "2/3", "1/3", 0.8008], ["F", "3d", 0.091, 0.4008, 0.8094], ["F", "3d", 0.3802, 0.3075, 0.3049]], "relaxed_in": "r²SCAN", "starting_structure": "a calculated one, made by putting other elements into a structure from the Materials Project or the Crystallography Open Database and relaxing it with the learned potential PET-OMat"}, "ground_state": {"method": "r²SCAN", "program": "dft", "energy_above_hull_meV_per_atom": 0, "magnetic_order": "none"}, "notes_on_the_results": {"notes": ["Where the asymmetry is near 1, Vzz's sign and axis say little."]}, "run_times": {"this_property": ["r²SCAN single point with electric field gradients (9 atoms, 384 k-points): 10 s on 4 vCPUs (Intel Xeon)."]}}